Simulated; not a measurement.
{"material": "amorphous SiO₂/largely crystalline HfO₂ with an oxide layer of 50% Ge and 50% Lu, at 10.9×10¹⁴ cations/cm²", "family": "thinner and thicker dipole layers between amorphous silica and largely crystalline hafnia", "design": {"dopant": "Ge", "codopant": "Lu", "share": 50, "cations": 12}, "added_cations_1e14_per_cm2": {"Ge": 5.44, "Lu": 5.44}, "method": "Learned potentials made this structure. NEP89 quenched the two films, and PET-MAD relaxed them, and then, with every mass set to 25 u, melted the middle of the stack at 5000 K, held it at 3200 K for 4.5 ps, cooled it to 1400 K in 9 ps and then to 100 K, and relaxed it. r²SCAN at 500 eV (PAW, Γ point, dipole correction) then relaxed it for up to 12 steps, towards 0.12 eV/Å. Atoms tagged 0 stayed where the potentials put them, and those tagged 2 moved as one body. The undoped stacks' and crystalline oxides' values were calculated beforehand in the DFT code, with the same PAW files. A threshold shift is the vacuum step of a blank, which is the same stack with a layer of HfO₂, less this stack's. The blank's layer has as many cations as this one. What HSE06 adds to the blank is taken from a blank with eight. No cell was tested for whether bonds still join the silica to the hafnia.", "check_against_measurements": "At this dose the method failed its check. With La, Al and Y, mean shifts from the blank were 0.37 V off, where predicting no shift gives 0.29, though the three came out in the measured order. From the stack with no layer, which wasn't the check's zero, they were 0.20 V off. The measured values were interpolated or scaled from other doses, and the other elements and quantities are unchecked at this one. No measured shift was compared for Ge. No measured shift was compared for Lu.", "limits": "There is no silicon channel, gate metal or fixed charge, and the layer was put at the interface by hand. The potentials have no explicit long-range electrostatics. PET-MAD's energies favour large dipoles more than r²SCAN's do, so it probably exaggerates differences between layers. The slab's free faces can set its gap. The melt's height is fixed by an assumed volume for each oxide, which the added thickness mostly repeats.", "note": "This is one small glass. Its step scatters from glass to glass by 0.6 to 1.2 V, depending on the layer, so only the mean of many is a prediction. A state's shares are as the DFT code divides it among the atoms, and another division would give other shares.", "zero_of_the_shifts": "The blank only adds HfO₂ to HfO₂, which should shift nothing, yet its vacuum step lies 0.41 ± 0.05 V from that of the stack with no layer, for an unknown cause. So the zero of these shifts is unsure by about that much, and those from the blank were mostly more negative than the measured ones. This layer's mean shift is negative from the blank and positive from the stack with no layer, so the calculation doesn't show which way it moves a threshold.", "threshold_shift_of_all_cells_V": {"mean": -0.181, "standard_error": 0.082, "cells": 127, "mean_from_the_stack_with_no_layer": 0.219}, "r2SCAN": {"vacuum_step_hafnia_less_silica_eV": -1.588, "slab_gap_eV": 4.084, "highest_filled_state_shares": {"O": 0.9, "Si": 0.03, "Hf": 0.0, "Ge": 0.0, "Lu": 0.06}, "lowest_empty_state_shares": {"O": 0.61, "Si": 0.03, "Hf": 0.09, "Ge": 0.21, "Lu": 0.06}, "threshold_shift_V": -0.16, "largest_force_left_eV_per_angstrom": 0.101, "dopants": {"Ge": {"effective_coordination_number": 3.94, "oxygen_bond_angstrom": 1.761, "share_of_its_oxygens_on_Si": 0.32, "share_of_its_oxygens_on_Hf": 0.5}, "Lu": {"effective_coordination_number": 4.99, "oxygen_bond_angstrom": 2.206, "share_of_its_oxygens_on_Si": 0.35, "share_of_its_oxygens_on_Hf": 0.58}}, "Si_O_Si_bridges": 40, "oxygens_on_one_Si": 16, "O_O_bonds": 0}, "structure_from_the_learned_potentials": {"cell_angstrom": [10.5, 10.5, 31.0], "elements": "O Si O O O Si Si Si Si O O Si O O O O Si O O O O O O Si O Si O O O O O Si O O O O Si O O Si O O Si O Si Si O O O Si Si Si Si O Si Si O Si O O O Si Si O O O O O O O O O O Hf O O O Hf Hf Hf O O O Hf O O O O Hf Hf Hf Hf O Hf Hf O O O O O Hf Hf O O O Hf Hf Hf O O O O O O O Hf O O O O O O O Hf O O Hf Hf Hf O O Hf O O O O Hf O O O O O O Hf O O O Ge O Lu Ge Ge O Ge Ge O O Lu O O O Lu Lu O O O Lu O O O Lu Ge O O O O O", "tags": "100111011111110000011000110101110111101010111000010100011101000001110001222211122121211111112122112221212221222211121112211212122111221122112212111111111111111111111111111111111", "positions_angstrom": [[4.966, 9.414, 12.167], [4.524, 10.298, 6.141], [1.972, 4.996, 6.687], [3.44, 10.454, 10.277], [2.253, 5.886, 11.086], [4.119, 0.236, 11.762], [3.104, 3.962, 7.258], [6.922, 7.09, 13.292], [5.65, 8.39, 11.132], [0.882, 8.577, 10.633], [8.41, 6.361, 13.538], [2.846, 7.966, 16.744], [10.112, 4.376, 12.1], [7.212, 2.838, 10.649], [4.598, 0.019, 7.779], [3.506, 0.895, 5.478], [0.924, 6.164, 7.152], [7.426, 4.479, 6.534], [9.435, 8.549, 8.851], [0.621, 6.792, 13.035], [7.025, 8.034, 11.966], [1.912, 10.171, 7.083], [0.801, 6.593, 8.722], [9.848, 1.529, 6.486], [4.41, 4.272, 17.471], [5.463, 5.597, 11.458], [3.828, 8.836, 5.917], [7.776, 1.126, 12.336], [4.62, 3.964, 6.59], [2.89, 0.262, 12.816], [4.369, 4.445, 11.12], [10.474, 7.63, 9.732], [3.237, 8.404, 8.436], [5.135, 1.482, 11.659], [2.69, 5.029, 13.532], [9.322, 1.429, 15.535], [0.627, 3.182, 11.622], [7.57, 10.186, 7.734], [6.38, 3.084, 13.323], [2.565, 8.672, 6.961], [5.463, 0.414, 14.739], [9.697, 3.078, 6.892], [6.568, 2.187, 12.026], [4.904, 6.981, 10.831], [2.213, 6.334, 12.674], [2.15, 1.126, 6.361], [9.974, 0.565, 7.799], [9.91, 5.659, 6.769], [6.497, 2.114, 7.122], [2.926, 4.612, 10.308], [7.138, 0.727, 6.551], [9.117, 0.856, 11.478], [8.919, 4.444, 7.24], [8.658, 4.427, 8.859], [4.135, 9.626, 9.064], [7.318, 4.19, 9.775], [5.577, 9.108, 9.687], [2.211, 3.58, 14.09], [6.092, 4.233, 8.737], [4.249, 7.15, 17.132], [2.488, 2.455, 7.257], [8.942, 10.105, 8.617], [6.124, 3.7, 7.193], [1.508, 7.546, 6.478], [8.492, 1.073, 5.706], [6.962, 5.345, 10.851], [8.7, 0.131, 10.121], [9.479, 6.732, 10.721], [3.309, 4.565, 8.723], [6.03, 0.002, 5.605], [0.724, 1.404, 5.628], [1.759, 3.483, 10.491], [3.602, 2.718, 23.704], [5.352, 3.834, 23.985], [0.105, 5.244, 23.503], [5.346, 5.205, 25.454], [3.92, 8.606, 20.124], [9.098, 2.684, 20.079], [7.142, 5.107, 21.361], [7.105, 1.251, 25.095], [7.103, 10.494, 23.513], [9.364, 4.713, 16.431], [1.851, 10.455, 25.467], [3.448, 4.984, 21.378], [7.1, 7.968, 23.696], [2.664, 0.438, 19.673], [9.159, 7.237, 17.238], [0.287, 9.111, 19.972], [8.011, 0.805, 17.485], [3.685, 10.419, 21.221], [1.923, 7.843, 20.119], [0.1, 2.81, 16.566], [3.59, 5.245, 23.504], [0.027, 5.421, 21.264], [8.856, 3.833, 23.988], [8.849, 5.208, 25.455], [0.337, 6.682, 19.462], [7.237, 3.745, 19.876], [8.858, 10.455, 25.465], [5.353, 10.456, 25.468], [5.35, 9.086, 23.995], [7.999, 6.075, 16.159], [3.599, 10.494, 23.511], [5.534, 6.414, 20.879], [0.105, 2.718, 23.706], [3.596, 6.496, 25.089], [1.853, 3.835, 23.992], [10.424, 10.464, 21.46], [0.104, 10.496, 23.507], [0.098, 7.97, 23.699], [5.356, 2.398, 25.515], [1.845, 7.648, 25.518], [5.297, 4.123, 21.896], [2.053, 8.632, 18.089], [5.334, 1.08, 20.889], [3.604, 1.249, 25.095], [7.5, 1.06, 19.441], [6.566, 7.811, 14.734], [8.807, 9.287, 21.78], [1.855, 2.398, 25.522], [5.35, 7.646, 25.517], [6.945, 8.89, 19.845], [8.891, 4.048, 21.889], [7.097, 6.498, 25.084], [6.78, 6.213, 17.777], [7.095, 5.244, 23.499], [1.023, 0.044, 18.439], [8.85, 9.086, 23.991], [0.104, 1.247, 25.095], [5.779, 5.967, 13.016], [1.816, 4.029, 21.886], [7.175, 0.096, 21.282], [7.106, 2.719, 23.701], [8.846, 7.648, 25.516], [1.811, 6.86, 16.224], [0.186, 1.251, 19.941], [1.848, 9.086, 23.992], [3.598, 7.969, 23.705], [10.413, 4.121, 19.846], [1.501, 4.028, 17.704], [1.849, 5.206, 25.465], [8.854, 2.399, 25.522], [8.787, 1.318, 21.64], [0.098, 6.5, 25.088], [1.876, 6.56, 21.62], [0.816, 10.002, 14.626], [6.347, 2.082, 17.159], [2.975, 4.342, 18.536], [0.987, 3.77, 15.096], [0.415, 5.966, 17.418], [5.558, 8.079, 20.52], [6.612, 9.648, 15.125], [8.62, 6.431, 20.849], [9.695, 0.104, 14.397], [5.272, 5.765, 16.991], [2.911, 7.715, 12.957], [3.696, 3.424, 19.841], [1.416, 9.147, 12.55], [1.407, 1.251, 16.849], [10.0, 0.014, 12.578], [5.488, 9.235, 21.911], [8.976, 8.034, 19.252], [5.679, 2.502, 19.21], [1.511, 2.694, 12.896], [2.96, 5.876, 19.43], [3.303, 9.214, 15.874], [2.805, 0.462, 14.998], [10.117, 2.063, 11.071], [9.242, 2.436, 18.008], [9.569, 10.06, 17.97], [5.571, 2.794, 15.21], [9.714, 6.054, 12.291], [6.146, 5.022, 15.625], [8.259, 9.64, 14.402], [6.969, 9.726, 16.815], [1.881, 9.444, 21.839], [3.42, 2.687, 14.756]]}, "structure_after_r2SCAN": {"cell_angstrom": [10.5, 10.5, 31.0], "elements": "O Si O O O Si Si Si Si O O Si O O O O Si O O O O O O Si O Si O O O O O Si O O O O Si O O Si O O Si O Si Si O O O Si Si Si Si O Si Si O Si O O O Si Si O O O O O O O O O O Hf O O O Hf Hf Hf O O O Hf O O O O Hf Hf Hf Hf O Hf Hf O O O O O Hf Hf O O O Hf Hf Hf O O O O O O O Hf O O O O O O O Hf O O Hf Hf Hf O O Hf O O O O Hf O O O O O O Hf O O O Ge O Lu Ge Ge O Ge Ge O O Lu O O O Lu Lu O O O Lu O O O Lu Ge O O O O O", "tags": "100111011111110000011000110101110111101010111000010100011101000001110001222211122121211111112122112221212221222211121112211212122111221122112212111111111111111111111111111111111", "positions_angstrom": [[5.052, 9.338, 12.118], [4.524, 10.298, 6.141], [1.972, 4.996, 6.687], [3.481, 10.445, 10.298], [2.291, 5.878, 11.086], [4.234, 0.186, 11.755], [3.104, 3.962, 7.258], [6.967, 7.066, 13.227], [5.711, 8.319, 11.058], [0.917, 8.566, 10.595], [8.468, 6.329, 13.519], [3.141, 7.914, 16.62], [10.182, 4.331, 12.115], [7.272, 2.75, 10.564], [4.598, 0.019, 7.779], [3.506, 0.895, 5.478], [0.924, 6.164, 7.152], [7.426, 4.479, 6.534], [9.435, 8.549, 8.851], [0.693, 6.742, 13.042], [7.102, 7.958, 11.87], [1.912, 10.171, 7.083], [0.801, 6.593, 8.722], [9.848, 1.529, 6.486], [4.653, 4.3, 17.236], [5.494, 5.532, 11.451], [3.828, 8.836, 5.917], [7.89, 1.138, 12.354], [4.62, 3.964, 6.59], [3.02, 0.229, 12.815], [4.38, 4.396, 11.114], [10.481, 7.63, 9.719], [3.237, 8.404, 8.436], [5.255, 1.414, 11.63], [2.812, 5.004, 13.494], [9.478, 1.371, 15.439], [0.692, 3.162, 11.559], [7.57, 10.186, 7.734], [6.459, 3.134, 13.205], [2.565, 8.672, 6.961], [5.68, 0.468, 14.616], [9.697, 3.078, 6.892], [6.666, 2.155, 11.976], [4.968, 6.908, 10.77], [2.292, 6.31, 12.675], [2.15, 1.126, 6.361], [9.974, 0.565, 7.799], [9.91, 5.659, 6.769], [6.497, 2.114, 7.122], [2.948, 4.61, 10.295], [7.138, 0.727, 6.551], [9.198, 0.842, 11.456], [8.919, 4.444, 7.24], [8.658, 4.427, 8.859], [4.135, 9.626, 9.064], [7.331, 4.142, 9.757], [5.583, 9.067, 9.633], [2.351, 3.524, 13.967], [6.092, 4.233, 8.737], [4.57, 7.182, 17.072], [2.488, 2.455, 7.257], [8.942, 10.105, 8.617], [6.124, 3.7, 7.193], [1.508, 7.546, 6.478], [8.492, 1.073, 5.706], [6.998, 5.246, 10.883], [8.714, 0.119, 10.124], [9.522, 6.711, 10.724], [3.309, 4.565, 8.723], [6.03, 0.002, 5.605], [0.724, 1.404, 5.628], [1.74, 3.518, 10.38], [3.808, 2.607, 23.498], [5.558, 3.724, 23.78], [0.311, 5.134, 23.298], [5.551, 5.095, 25.248], [4.117, 8.521, 19.912], [9.304, 2.608, 19.912], [7.342, 5.032, 21.16], [7.31, 1.141, 24.889], [7.308, 10.384, 23.307], [9.631, 4.656, 16.306], [2.056, 10.344, 25.261], [3.642, 4.87, 21.172], [7.305, 7.858, 23.49], [2.851, 0.334, 19.494], [9.458, 7.213, 16.979], [0.482, 9.03, 19.786], [8.192, 0.755, 17.33], [3.886, 10.316, 21.027], [2.115, 7.761, 19.959], [0.281, 2.772, 16.466], [3.796, 5.135, 23.298], [0.211, 5.336, 21.049], [9.061, 3.722, 23.782], [9.054, 5.097, 25.249], [0.52, 6.609, 19.286], [7.456, 3.681, 19.682], [9.063, 10.345, 25.259], [5.558, 10.345, 25.262], [5.555, 8.975, 23.789], [8.296, 6.002, 15.96], [3.805, 10.383, 23.305], [5.74, 6.328, 20.658], [0.31, 2.608, 23.5], [3.801, 6.386, 24.883], [2.058, 3.725, 23.786], [10.615, 10.375, 21.265], [0.309, 10.385, 23.301], [0.304, 7.859, 23.493], [5.562, 2.288, 25.309], [2.05, 7.538, 25.313], [5.502, 4.022, 21.681], [2.228, 8.505, 17.924], [5.531, 0.975, 20.723], [3.809, 1.138, 24.889], [7.7, 0.99, 19.288], [6.598, 7.848, 14.615], [9.006, 9.191, 21.574], [2.06, 2.287, 25.316], [5.556, 7.535, 25.311], [7.15, 8.814, 19.638], [9.098, 3.957, 21.684], [7.303, 6.388, 24.878], [7.1, 6.217, 17.631], [7.3, 5.134, 23.294], [1.21, -0.056, 18.273], [9.056, 8.976, 23.785], [0.31, 1.136, 24.889], [5.807, 5.955, 12.993], [2.044, 3.888, 21.684], [7.377, -0.002, 21.097], [7.312, 2.608, 23.495], [9.051, 7.537, 25.31], [2.197, 6.754, 16.041], [0.38, 1.166, 19.747], [2.054, 8.976, 23.786], [3.803, 7.858, 23.499], [10.648, 4.028, 19.646], [1.746, 3.981, 17.481], [2.054, 5.096, 25.26], [9.059, 2.288, 25.316], [8.991, 1.224, 21.469], [0.304, 6.389, 24.883], [2.072, 6.445, 21.428], [0.957, 9.916, 14.561], [6.541, 2.049, 17.033], [3.224, 4.31, 18.302], [1.076, 3.653, 14.913], [0.71, 5.96, 17.23], [5.759, 7.992, 20.278], [6.743, 9.637, 15.016], [8.815, 6.34, 20.643], [9.836, 0.027, 14.334], [5.579, 5.792, 16.857], [2.988, 7.694, 12.942], [3.916, 3.356, 19.595], [1.536, 9.14, 12.476], [1.591, 1.19, 16.717], [10.121, 0.002, 12.523], [5.692, 9.111, 21.704], [9.167, 7.962, 19.011], [5.893, 2.419, 19.073], [1.698, 2.659, 12.734], [3.152, 5.81, 19.232], [3.551, 9.224, 15.813], [2.909, 0.445, 14.969], [10.179, 2.045, 11.017], [9.39, 2.399, 17.855], [9.743, 9.989, 17.805], [5.714, 2.778, 15.118], [9.798, 6.014, 12.271], [6.439, 5.016, 15.497], [8.413, 9.552, 14.332], [7.096, 9.702, 16.705], [2.089, 9.326, 21.643], [3.558, 2.653, 14.66]]}, "run_times": ["melt and quench of 2 cells with the learned potential PET-MAD, 64 runs (177 atoms): 4,263 to 6,006 s each on 4 vCPUs (AMD EPYC).", "r²SCAN relaxation, 127 runs (177 atoms): 154 to 1,325 s each on 16 vCPUs (AMD EPYC, Intel Xeon).", "HSE06 single point, 4 runs (177 atoms): 616 to 988 s each on 16 vCPUs (AMD EPYC, Intel Xeon).", "r²SCAN relaxation (177 atoms): 655 s on 16 vCPUs (Intel Xeon)."]}